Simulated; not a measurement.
{"formula": "Cd2Ge2As3P", "space_group": "C2", "property": "piezoelectric response", "method": {"name": "r²SCAN+rVV10, from the Berry phases and stresses of strained cells, the Born charges and the vibrations at Γ, at 0 K, with the response to a field in r²SCAN", "program": "dft", "known_error": "In our tests of r²SCAN on three crystals like wurtzite, d₃₃ was 2 to 20% from the measured one, and a soft crystal's coefficients, or those whose electrons' and atoms' parts largely cancel, can be much further off."}, "notes": ["The coefficients are the independent ones of one domain, in Voigt's notation, with x along a and y in the plane of a and b. e is for a held strain, and d for a free crystal."], "caution": "Some of these results are doubtful; see the notes after them.", "structure": {"cell": {"a": 12.543, "b": 5.92, "c": 5.877, "beta": 117.45}, "sites": [["Cd", "4c", 0.1205, 0, 0.8615], ["Ge", "4c", 0.1236, 0.5127, 0.3783], ["As", "2a", 0, 0.2883, 0], ["As", "4c", 0.2503, 0.2605, 0.7241], ["P", "2b", 0, 0.7231, 0.5]], "relaxed_in": "r²SCAN+rVV10", "starting_structure": "a calculated one from the Open Quantum Materials Database"}, "values": {"largest_longitudinal_e_C_per_m2": 0.07, "largest_longitudinal_d_pC_per_N": 0.7, "largest_shear_d_pC_per_N": 3.1, "size_of_hydrostatic_d_pC_per_N": 0.5, "largest_longitudinal_g_mV_m_per_N": 5.2, "largest_thickness_coupling_k2_percent": 0.0, "largest_shear_thickness_coupling_k2_percent": 0.2, "largest_clamped_film_e31f_C_per_m2": 0.16, "largest_harvesting_figure_GPa": 0.2, "e_C_per_m2": {"e14": 0.13, "e16": 0.0, "e21": 0.07, "e22": -0.02, "e23": -0.15, "e25": -0.04, "e34": -0.01, "e36": -0.11}, "d_pC_per_N": {"d14": 3.1, "d16": -0.1, "d21": 1.1, "d22": 0.1, "d23": -1.7, "d25": -0.4, "d34": -0.2, "d36": -2.3}, "elastic_constants_GPa": {"C11": 108, "C12": 53.1, "C13": 36.9, "C22": 101, "C23": 52.2, "C33": 113, "C44": 41.8, "C55": 27.5, "C66": 45.0, "C15": -13.9, "C25": 1.4, "C35": 9.2, "C46": 0.6}}, "ground_state": {"method": "r²SCAN+rVV10", "program": "dft", "energy_above_hull_meV_per_atom": 2, "magnetic_order": "none"}, "notes_on_the_results": {"notes": ["The longitudinal e is largest in size along (x, y, z) = (0.06, 0.61, 0.79), at −0.07 C/m². Of that, +0.65 comes from the electrons with the atoms held, and −0.72 from the atoms' shifts.", "A plate's most nearly longitudinal thickness vibration has a coupling k² of under 0.1%, however the plate is cut. A shear thickness vibration's k² is up to 0.2%, with the normal along (x, y, z) = (−0.52, 0.70, 0.50).", "In a film that its substrate holds in the plane, the transverse coefficient e₃₁,f, which is the charge on its faces for a stretch in the plane, is up to 0.16 C/m² in size, with the film's normal along (x, y, z) = (0.89, 0.44, 0.11). The harvesting figure e₃₁,f²/ε is up to 0.2 GPa, with the normal along (x, y, z) = (0.89, 0.44, 0.11), where the film's relative permittivity is 15.7.", "In size, the largest longitudinal d is 0.7 pC/N, along (x, y, z) = (−0.05, 0.56, 0.83). The largest voltage coefficient g of a plate with electrodes on its faces, which is d over the free crystal's permittivity, both along its normal, is 5.2 mV m/N, along (x, y, z) = (−0.05, 0.56, 0.83). The largest shear coefficient of any cut is 3.1 pC/N in size, with the field along a, and the shear in the plane normal to the field. The hydrostatic coefficient, which is the polarisation that an equal pressure on all sides gives, is 0.5 pC/N in size. For a field along the polar axis, in whichever sense gives the larger result, the least of the three principal strain coefficients is −1.1 pC/N.", "The electrons' and the atoms' parts largely cancel, so e and the figures that follow from it are rough.", "The remaining notes are on the crystal's structure and ground state.", "In r²SCAN+rVV10, a gap as narrow as this crystal's is often half the real one, or less."]}, "run_times": {"this_property": ["r²SCAN+rVV10 finite-difference Γ-point phonons with their ground state (8 atoms, 200 k-points): 7.0 min on 16 vCPUs (AMD EPYC).", "r²SCAN DFPT permittivity and Born charges with their ground state (8 atoms, 200 k-points, 7,680-point k-mesh for the field's response in a reduced basis): 47 min on 32 vCPUs (AMD EPYC).", "r²SCAN+rVV10 single point with Berry-phase polarisation, 9 runs (8 atoms, 8×8×8 k-mesh): 38 s to 2.6 min each on 16 vCPUs, summing to 13 min.", "Together these used 30 vCPU-hours."]}}